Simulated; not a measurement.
{"formula": "Pd3Sn2Te2", "space_group": "P2_1/c", "property": "Mössbauer parameters", "of": {"nucleus": "119Sn"}, "method": {"name": "r²SCAN", "program": "dft", "known_error": "In our tests its isomer shifts missed 27 measured ones by 0.12 mm/s on average, and its splittings were typically a quarter off, and too large for tin(II)."}, "notes": ["The parameters are for atoms at rest. Velocities are for the γ ray of 23.87 keV. The splitting has the sign of eQVzz, for the excited level's tabulated quadrupole moment Q of −132 mb (Stone, IAEA, INDC(NDS)-0833, 2021).", "The isomer shift is against CaSnO₃ or SnO₂, from the density at the nucleus by a straight line that is fitted to the measured shifts of 27 sites. How well it ranks similar crystals hasn't been tested.", "Spin–orbit coupling is left out, which can move the gradients at and beside Sn and Te. In our tests it moved some heavy elements' by next to nothing, and Bi's in Bi₂Se₃ by over half."], "values": {"sites": {"Sn": {"isomer_shift_mm_per_s": 2.32, "quadrupole_splitting_mm_per_s": -1.95, "Vzz_1e21_V_per_m2": 23.1, "asymmetry": 0.33, "Vzz_axis": "at 81° to its shortest bond (to Pd)"}}}, "structure": {"cell": {"a": 7.023, "b": 6.82, "c": 6.913, "beta": 106.08}, "sites": [["Pd", "2a", 0, 0, 0], ["Pd", "4e", 0.2637, 0.0183, 0.7484], ["Sn", "4e", 0.3829, 0.1462, 0.1365], ["Te", "4e", 0.1479, 0.6546, 0.8709]], "relaxed_in": "r²SCAN", "starting_structure": "a calculated one from the Alexandria database"}, "ground_state": {"method": "r²SCAN", "program": "dft", "energy_above_hull_meV_per_atom": 71, "magnetic_order": "none"}, "notes_on_the_results": {"notes": ["By Löwdin's projections, Sn's valence shell holds 1.58 s and 2.37 p electrons, of which the p orbital along the axis of Vzz holds 0.65 electrons, and the two across it 0.86 each on average. These counts move charge from anions to cations, so they compare only between sites with like neighbours, and to about 0.03 electron. In our tests such counts followed large changes of a gradient, but not always those of about 10%. In a few test crystals an s electron was worth about +3.6 mm/s of shift, and a p electron −0.4."]}, "run_times": {"this_property": ["r²SCAN single point with electric field gradients, 2 runs (14 atoms): 29 s (280 k-points) and 57 s (576 k-points) on 16 vCPUs (Intel Xeon).", "r²SCAN single point (14 atoms, 280 k-points): 26 s on 16 vCPUs (AMD EPYC).", "Together these used 30 vCPU-minutes."]}}